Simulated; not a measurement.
{"what": "The least recoil energy that knocks O off a surface, as in sputtering and in the ion step of plasma atomic layer etching", "surface": "bare anatase TiO₂(001)", "kick": "It's given to the O atom, along the outward normal.", "series": "Other records change the material, its ending, the modifier, its coverage, the kicked atoms or the angle.", "method": "Born–Oppenheimer molecular dynamics in plane-wave PAW DFT, with r²SCAN in VASP, a cutoff of 400 eV and no dipole correction. It has Γ alone, Gaussian smearing of 0.08 eV, whose free energy it follows, and the PAW files O and Ti_pv.", "search": "The kicked atoms are given one common velocity, and the rest start still, at 0 K. Velocity Verlet moves them on VASP's forces, with no thermostat and a time step that keeps each move under about 0.1 Å. As bonds stretch, the electrons are solved again from spin-polarised starts, and a lower state is taken. A trial near the threshold then goes back to about where that state became the lower. The energy that it still gains is added to the outward motion of the kicked atoms and their ligands. A trial ends once the leading atom has turned back, or has come clear, with whatever it carries, by 2.5 Å more than the covalent radii's sum and at least 4 Å, or by 0.8 Å less once it's over the whole slab and pulled by under 0.2 eV/Å. One that does neither in 1.6 ps or 700 steps, or that nears the slab's next image, counts as not leaving. One that is clear counts as leaving if it has energy to spare. That is its kinetic energy along the normal, less the binding that remains and the numerical drift of the total energy, of which a hot molecule, or one with atoms that weren't kicked, is charged only its rise's share. The binding comes from the slab and the fragment calculated apart, each neutral and as it stands. Kicks are tried until one that takes it off and one that doesn't lie within 6%. That assumes that a stronger kick never does less, which can fail where the atom runs into others or can take them with it. Where that seemed likely, a weaker kick was tried too.", "limits": "This is one site and one direction, and counts only the first flight. What leaves is taken to be neutral, and the electrons stay in their lowest state that was found. Their total spin is free to change, which a real flight may be too quick for, and would then cost more. There are no vibrations, which would spread the threshold, and no spin–orbit coupling, which would lower it for a heavy open-shell atom. It isn't the ion energy at which sputtering begins, since an ion passes on only part of its energy, and that has to be turned outwards.", "check_against_measurements": "Three thresholds in r²SCAN were checked against electron-beam damage. A threshold's largest part is the energy to free an atom, which was checked by 24 elements' cohesive energies, without zero-point or spin–orbit terms. In r²SCAN those are a mean of 0.36 eV (6%) off, and the differences between elements 0.51 eV (25%), of which 94% have the right sign. The three thresholds meet the marks that were set beforehand, and those differences miss theirs, of 20%. Neither check has a surface of this sort, so it's unchecked.", "slab": "Ti₃₆O₇₂, over 128 Å². The slab was cut from the bulk crystal, with 4 trilayers, of which the lowest 2 are held. Its back is bare and relaxed. This slab is the plain cut, which leaves out any reconstruction of the real clean face. An adsorbate can open its strained Ti–O–Ti bridges. Its lattice is r²SCAN+rVV10's, from our DFT code. Its free atoms were relaxed in r²SCAN in VASP, to a largest force of 0.04 eV/Å.", "threshold_in_r²SCAN": {"eV": 11.0, "between_eV": [10.84, 11.44], "found": "where the spare energy vanishes, by interpolation", "the_O_leaves_just_above_it_as": "O", "ratio_to_the_frozen_removal_energy": 1.29}, "the_kicked_atoms": {"about": "In r²SCAN, before the kick. Bonds are judged by distance, up to 1.25 times the covalent radii's sum, but none is counted between a compound's cations, and only one for an H on a non-metal. Bader's charges scatter by about 0.1 e between like atoms.", "kicked_mass_Da": 16.0, "depth_of_the_O_under_the_highest_atom_Å": 0.92, "bonds_to_the_rest_Å": {"O–Ti": [1.94, 1.94, 1.98]}, "Bader_charges_e": {"the_kicked_O": -1.15, "mean_of_the_atoms_that_hold_it": {"Ti": 2.24}}, "the_slab's_gap_on_these_k_points_eV": 2.5}, "frozen_removal_energy": {"about": "The energy to take the kicked atoms far away with every atom frozen, theirs and the slab's, as single points on the r²SCAN structure. The slab and the free atoms are each neutral, and each the lowest that a few starting spins led to. The other methods start from r²SCAN's electronic states, and only rVV10 has long-range dispersion. Nothing relaxes, so it's more than a desorption energy.", "eV": {"r²SCAN": 8.55, "r²SCAN+rVV10": 8.67, "PBEsol": 8.89, "RPBE": 7.81, "HSE06": 8.25}, "the_methods": "agree that it costs energy", "spread_eV": 1.09, "spread_%_of_r²SCAN's": 12.7, "moments_in_r²SCAN_μB": {"free O": 2, "the slab that is left": 0.0}}, "trials_in_r²SCAN": [{"kick_eV": 10.84, "outcome": "O comes clear, but would fall back", "after_fs": 94, "steps_calculated": 59, "highest_rise_Å": 4.61, "kinetic_energy_along_the_normal_eV": 0.18, "binding_that_remains_eV": 0.25, "spare_eV": -0.19, "gained_by_changes_of_spin_state_eV": 0.12, "drift_of_the_total_energy_%_of_the_kick": 1.1}, {"kick_eV": 11.44, "outcome": "O leaves", "after_fs": 85, "steps_calculated": 60, "highest_rise_Å": 5.06, "kinetic_energy_along_the_normal_eV": 0.78, "binding_that_remains_eV": 0.25, "spare_eV": 0.44, "gained_by_changes_of_spin_state_eV": 0.16, "drift_of_the_total_energy_%_of_the_kick": 0.8}, {"kick_eV": 12.28, "outcome": "O leaves", "after_fs": 68, "steps_calculated": 60, "highest_rise_Å": 5.0, "kinetic_energy_along_the_normal_eV": 1.93, "binding_that_remains_eV": 0.32, "spare_eV": 1.5, "gained_by_changes_of_spin_state_eV": 0.01, "drift_of_the_total_energy_%_of_the_kick": 0.9}], "least_energy_of_a_particle_that_could_give_the_kick": {"about": "By the kinematics of one elastic head-on collision, from the r²SCAN threshold. They hold only for one direct hit from behind the atom, as by an electron that has crossed a thin foil, and aren't thresholds for a plasma's ions.", "an_ion_eV": {"He": 17.2, "Ne": 11.2, "Ar": 13.5, "Kr": 20.5, "Xe": 28.5}, "an_electron_keV": 74.9}, "tests_of_the_method": {"The frozen removal energy in r²SCAN on a shifted 2×2 mesh": {"eV": 8.51, "difference_eV": -0.04, "difference_%": -0.5}}, "structure": {"about": "In Å, with atoms counted from 0.", "cell": [[11.325, 0.0, 0.0], [0.0, 11.325, 0.0], [0.0, 0.0, 22.1]], "symbols": ["O", "O", "O", "O", "O", "O", "O", "O", "O", "Ti", "Ti", "Ti", "Ti", "Ti", "Ti", "Ti", "Ti", "Ti", "O", "O", "O", "O", "O", "O", "O", "O", "O", "O", "O", "O", "O", "O", "O", "O", "O", "O", "Ti", "Ti", "Ti", "Ti", "Ti", "Ti", "Ti", "Ti", "Ti", "O", "O", "O", "O", "O", "O", "O", "O", "O", "O", "O", "O", "O", "O", "O", "O", "O", "O", "Ti", "Ti", "Ti", "Ti", "Ti", "Ti", "Ti", "Ti", "Ti", "O", "O", "O", "O", "O", "O", "O", "O", "O", "O", "O", "O", "O", "O", "O", "O", "O", "O", "Ti", "Ti", "Ti", "Ti", "Ti", "Ti", "Ti", "Ti", "Ti", "O", "O", "O", "O", "O", "O", "O", "O", "O"], "positions": [[11.319, 2.027, 2.0], [11.319, 5.802, 2.0], [11.319, 9.577, 2.0], [3.769, 2.027, 2.0], [3.769, 5.802, 2.0], [3.769, 9.577, 2.0], [7.544, 2.027, 2.0], [7.544, 5.802, 2.0], [7.544, 9.577, 2.0], [11.319, 11.231, 2.552], [11.319, 3.681, 2.552], [11.319, 7.456, 2.552], [3.769, 11.231, 2.552], [3.769, 3.681, 2.552], [3.769, 7.456, 2.552], [7.544, 11.231, 2.552], [7.544, 3.681, 2.552], [7.544, 7.456, 2.552], [1.882, 0.134, 2.915], [1.882, 3.909, 2.915], [1.882, 7.684, 2.915], [5.657, 0.134, 2.915], [5.657, 3.909, 2.915], [5.657, 7.684, 2.915], [9.432, 0.134, 2.915], [9.432, 3.909, 2.915], [9.432, 7.684, 2.915], [11.319, 11.187, 4.476], [11.319, 3.637, 4.476], [11.319, 7.412, 4.476], [3.769, 11.187, 4.476], [3.769, 3.637, 4.476], [3.769, 7.412, 4.476], [7.544, 11.187, 4.476], [7.544, 3.637, 4.476], [7.544, 7.412, 4.476], [1.882, 11.311, 4.87], [1.882, 3.761, 4.87], [1.882, 7.536, 4.87], [5.657, 11.311, 4.87], [5.657, 3.761, 4.87], [5.657, 7.536, 4.87], [9.432, 11.311, 4.87], [9.432, 3.761, 4.87], [9.432, 7.536, 4.87], [1.882, 1.839, 5.29], [1.882, 5.614, 5.29], [1.882, 9.389, 5.29], [5.657, 1.839, 5.29], [5.657, 5.614, 5.29], [5.657, 9.389, 5.29], [9.432, 1.839, 5.29], [9.432, 5.614, 5.29], [9.432, 9.389, 5.29], [1.875, 11.278, 6.872], [1.874, 3.728, 6.87], [1.874, 7.504, 6.87], [5.662, 11.278, 6.872], [5.661, 3.728, 6.869], [5.661, 7.503, 6.869], [9.442, 11.278, 6.872], [9.442, 3.728, 6.87], [9.443, 7.504, 6.87], [1.884, 1.879, 7.289], [1.883, 5.653, 7.291], [1.884, 9.427, 7.292], [5.66, 1.879, 7.29], [5.66, 5.652, 7.289], [5.66, 9.426, 7.29], [9.434, 1.88, 7.29], [9.435, 5.654, 7.292], [9.434, 9.427, 7.292], [11.322, 1.755, 7.698], [11.321, 5.511, 7.697], [11.321, 9.299, 7.698], [3.77, 1.754, 7.69], [3.771, 5.509, 7.688], [3.771, 9.295, 7.691], [7.549, 1.754, 7.692], [7.548, 5.509, 7.689], [7.548, 9.295, 7.692], [1.886, 2.02, 9.262], [1.886, 5.813, 9.255], [1.886, 9.56, 9.261], [5.659, 2.022, 9.255], [5.659, 5.815, 9.248], [5.659, 9.562, 9.255], [9.433, 2.019, 9.263], [9.433, 5.813, 9.257], [9.432, 9.559, 9.262], [11.323, 1.8, 9.632], [11.322, 5.583, 9.631], [11.322, 9.348, 9.633], [3.773, 1.798, 9.628], [3.773, 5.58, 9.625], [3.773, 9.346, 9.629], [7.545, 1.798, 9.629], [7.545, 5.58, 9.626], [7.545, 9.346, 9.63], [11.323, 0.122, 10.174], [11.324, 3.907, 10.179], [11.324, 7.674, 10.184], [3.782, 0.122, 10.171], [3.781, 3.908, 10.176], [3.782, 7.673, 10.183], [7.536, 0.122, 10.172], [7.535, 3.909, 10.177], [7.535, 7.673, 10.184]], "held_atoms": [0, 1, 2, 3, 4, 5, 6, 7, 8, 9, 10, 11, 12, 13, 14, 15, 16, 17, 18, 19, 20, 21, 22, 23, 24, 25, 26, 27, 28, 29, 30, 31, 32, 33, 34, 35, 36, 37, 38, 39, 40, 41, 42, 43, 44, 45, 46, 47, 48, 49, 50, 51, 52, 53], "kicked_atoms": [81], "direction_of_the_kick": [0, 0, 1], "moves_of_over_0.2_Å_by_the_end_of_the_trial_at_11.44_eV": {"O 57": [-0.18, 0.07, 0.08], "O 60": [0.19, 0.07, 0.08], "Ti 66": [-0.16, 0.0, 0.2], "Ti 69": [0.17, 0.0, 0.21], "O 72": [0.15, 0.17, 0.48], "O 75": [-0.16, 0.17, 0.49], "O 81": [-0.01, -0.23, 5.06], "O 84": [-0.08, -0.13, 0.19], "O 87": [0.08, -0.12, 0.17], "Ti 90": [-0.08, 0.04, 0.46], "Ti 93": [0.08, 0.03, 0.44], "O 99": [0.23, 0.0, 0.26], "O 100": [0.18, 0.02, 0.11], "O 102": [-0.24, -0.01, 0.25], "O 103": [-0.2, 0.02, 0.11]}}, "run_times": ["r²SCAN relaxation in VASP (108 atoms): 479 s on 32 vCPUs (AMD EPYC).", "single point in VASP (r²SCAN), 7 runs (107 to 108 atoms): 164 to 1,797 s each on 32 vCPUs (AMD EPYC, Intel Xeon).", "single points of a free atom or molecule in VASP, in several spin states (r²SCAN) (1 atoms): 37 s on 16 vCPUs (AMD EPYC).", "a leg of a r²SCAN trajectory in VASP, 10 runs (108 atoms): 2,775 to 5,107 s each on 32 vCPUs (AMD EPYC, Intel Xeon).", "single points in VASP (r²SCAN, r²SCAN+rVV10, PBEsol, RPBE), 2 runs (107 to 108 atoms): 217 to 219 s each on 32 vCPUs (AMD EPYC, Intel Xeon).", "single points of a free atom or molecule in VASP, in several spin states (r²SCAN, r²SCAN+rVV10, PBEsol, RPBE) (1 atoms): 45 s on 16 vCPUs (AMD EPYC).", "r²SCAN single point in VASP, with Bader's charges by critic2 (108 atoms): 153 s on 32 vCPUs (AMD EPYC).", "single points in VASP (r²SCAN, HSE06), 2 runs (107 to 108 atoms): 1,021 to 1,256 s each on 32 vCPUs (AMD EPYC).", "single points of a free atom or molecule in VASP, in several spin states (r²SCAN, HSE06) (1 atoms): 55 s on 16 vCPUs (AMD EPYC)."]}